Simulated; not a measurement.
{"material": "amorphous B₁O₀.₆N₀.₆ on GaN", "family": "amorphous insulators on GaN and silicon carbide", "design": {"channel": "GaN", "host": "B", "guest": null, "share": 0.2, "nitrogen": 0.5}, "what": "one periodic stack of amorphous B₁O₀.₆N₀.₆ and GaN(0001), with two interfaces", "formula": "Ga120B69H18N165O45", "method": "Quenched from the melt with the learned potential PET-MAD, and partly relaxed in r²SCAN with the channel's inner planes held. The barriers use this stack's line-up, HSE06 edges for the channel, and dielectric-dependent PBE0 edges for the vibrating glass. The channel is two mirrored halves, whose backs are capped with hydrogen and face each other across a gap.", "check_against_measurements": {"summary": "Barriers for holes were compared with 18 photoemission values from three groups, mostly of simple oxides on GaN. A change of insulator within one group's values was 0.63 eV off, against 1.03 eV for predicting no change, but among the metal oxides alone it was hardly better than predicting no change. Barriers for electrons failed the same check (1.6 eV off, no better than no change), and oxynitrides, the interface's own dipole and the other properties are unchecked.", "properties": {"barrier for holes": {"bar": "missed, with an error in a change of 0.63 eV, where 0.5 was allowed and predicting no change gives 1.03", "least_change_taken_as_resolved": "0.65 eV"}}, "failed": {"barrier for electrons": "an error in a change of 1.63 eV, against a bar of 0.50 and 1.60 for predicting no change"}}, "known_limit": "Against 12 measured cases on GaN and SiC, ten of this method's conduction edges were within about 0.8 eV, as often high as low. MgO's was about 3 eV too low, and that of an oxide of Al and Ti 1.5 eV too high. So a change in the barrier for electrons between insulators was no better than predicting none.", "caveats": ["By our own rule, a cell is partly crystallised if its cations' strongest Bragg peak is over half a perfect crystal's. Glassy ones have 0.15 to 0.4 of it, and some lie between.", "The hybrid's gaps of these glasses can miss those of real films by about 2 eV either way. Silica's is 9.9 eV against a measured 8.9 (Afanas'ev and Stesmans, 2000), and MgO's barriers on GaN are 2.3 eV for holes and 0.1 for electrons, against a measured 1.2 and 2.8 (Supardan and colleagues, 2019)."], "quench_ps": 13.8, "partly_crystallised": false, "strongest_bragg_peak_of_the_cations": 0.18, "barriers_ev": {"electrons": null, "holes": null}, "r2scan_gap_at_one_k_point_ev": 0.015, "largest_force_left_ev_angstrom": 0.059, "structure_from_learned_potential": {"lattice_angstrom": [[9.567, 5.524, 0.0], [-9.567, 5.524, 0.0], [0.0, 0.0, 48.257]], "sites_fractional": [["Ga", 0.0107, 0.5082, 0.5821], ["Ga", 0.1652, 0.8354, 0.5769], ["Ga", 0.9938, 0.0047, 0.5808], ["Ga", 0.1592, 0.3363, 0.5766], ["Ga", 0.35, 0.6753, 0.5843], ["Ga", 0.3294, 0.1768, 0.5845], ["Ga", 0.495, 0.5, 0.5821], ["Ga", 0.6636, 0.8323, 0.5759], ["Ga", 0.5012, 0.0016, 0.5813], ["Ga", 0.6775, 0.3304, 0.5857], ["Ga", 0.8304, 0.6695, 0.5814], ["Ga", 0.8321, 0.1727, 0.5776], ["N", 0.1797, 0.6761, 0.5688], ["N", 0.332, 0.0084, 0.571], ["N", 0.1633, 0.1686, 0.5679], ["N", 0.3318, 0.5028, 0.5677], ["N", 0.5009, 0.838, 0.5657], ["N", 0.5069, 0.3361, 0.5711], ["N", 0.6607, 0.6631, 0.5677], ["N", 0.8288, 0.9999, 0.5656], ["N", 0.6619, 0.1679, 0.5671], ["N", 0.8381, 0.5043, 0.5704], ["N", 0.9994, 0.8381, 0.5684], ["N", 0.9981, 0.3408, 0.5659], ["Ga", 0.169, 0.6668, 0.5276], ["Ga", 0.3346, 0.0027, 0.5279], ["Ga", 0.1668, 0.1662, 0.5273], ["Ga", 0.3345, 0.5019, 0.5273], ["Ga", 0.4989, 0.8336, 0.5263], ["Ga", 0.5021, 0.3337, 0.5292], ["Ga", 0.6655, 0.6651, 0.5269], ["Ga", 0.8331, 0.0002, 0.5259], ["Ga", 0.6654, 0.1673, 0.5272], ["Ga", 0.8333, 0.4993, 0.5287], ["Ga", 0.999, 0.8339, 0.5271], ["Ga", 0.9996, 0.3346, 0.526], ["N", 0.0, 0.5, 0.5143], ["N", 0.1667, 0.8333, 0.5143], ["N", 0.0, 0.0, 0.5143], ["N", 0.1667, 0.3333, 0.5143], ["N", 0.3333, 0.6667, 0.5143], ["N", 0.3333, 0.1667, 0.5143], ["N", 0.5, 0.5, 0.5143], ["N", 0.6667, 0.8333, 0.5143], ["N", 0.5, 0.0, 0.5143], ["N", 0.6667, 0.3333, 0.5143], ["N", 0.8333, 0.6667, 0.5143], ["N", 0.8333, 0.1667, 0.5143], ["Ga", 0.0, 0.5, 0.4738], ["Ga", 0.1667, 0.8333, 0.4738], ["Ga", 0.0, 0.0, 0.4738], ["Ga", 0.1667, 0.3333, 0.4738], ["Ga", 0.3333, 0.6667, 0.4738], ["Ga", 0.3333, 0.1667, 0.4738], ["Ga", 0.5, 0.5, 0.4738], ["Ga", 0.6667, 0.8333, 0.4738], ["Ga", 0.5, 0.0, 0.4738], ["Ga", 0.6667, 0.3333, 0.4738], ["Ga", 0.8333, 0.6667, 0.4738], ["Ga", 0.8333, 0.1667, 0.4738], ["N", 0.1667, 0.6667, 0.4605], ["N", 0.3333, 1.0, 0.4605], ["N", 0.1667, 0.1667, 0.4605], ["N", 0.3333, 0.5, 0.4605], ["N", 0.5, 0.8333, 0.4605], ["N", 0.5, 0.3333, 0.4605], ["N", 0.6667, 0.6667, 0.4605], ["N", 0.8333, 1.0, 0.4605], ["N", 0.6667, 0.1667, 0.4605], ["N", 0.8333, 0.5, 0.4605], ["N", 0.0, 0.8333, 0.4605], ["N", 1.0, 0.3333, 0.4605], ["Ga", 0.1667, 0.6667, 0.42], ["Ga", 0.3333, 1.0, 0.42], ["Ga", 0.1667, 0.1667, 0.42], ["Ga", 0.3333, 0.5, 0.42], ["Ga", 0.5, 0.8333, 0.42], ["Ga", 0.5, 0.3333, 0.42], ["Ga", 0.6667, 0.6667, 0.42], ["Ga", 0.8333, 1.0, 0.42], ["Ga", 0.6667, 0.1667, 0.42], ["Ga", 0.8333, 0.5, 0.42], ["Ga", 0.0, 0.8333, 0.42], ["Ga", 1.0, 0.3333, 0.42], ["N", 0.0, 0.5, 0.4067], ["N", 0.1667, 0.8333, 0.4067], ["N", 0.0, 0.0, 0.4067], ["N", 0.1667, 0.3333, 0.4067], ["N", 0.3333, 0.6667, 0.4067], ["N", 0.3333, 0.1667, 0.4067], ["N", 0.5, 0.5, 0.4067], ["N", 0.6667, 0.8333, 0.4067], ["N", 0.5, 0.0, 0.4067], ["N", 0.6667, 0.3333, 0.4067], ["N", 0.8333, 0.6667, 0.4067], ["N", 0.8333, 0.1667, 0.4067], ["Ga", 0.0, 0.5, 0.3661], ["Ga", 0.1667, 0.8333, 0.3661], ["Ga", 0.0, 0.0, 0.3661], ["Ga", 0.1667, 0.3333, 0.3661], ["Ga", 0.3333, 0.6667, 0.3661], ["Ga", 0.3333, 0.1667, 0.3661], ["Ga", 0.5, 0.5, 0.3661], ["Ga", 0.6667, 0.8333, 0.3661], ["Ga", 0.5, 0.0, 0.3661], ["Ga", 0.6667, 0.3333, 0.3661], ["Ga", 0.8333, 0.6667, 0.3661], ["Ga", 0.8333, 0.1667, 0.3661], ["N", 0.1667, 0.6667, 0.3529], ["N", 0.3333, 1.0, 0.3529], ["N", 0.1667, 0.1667, 0.3529], ["N", 0.3333, 0.5, 0.3529], ["N", 0.5, 0.8333, 0.3529], ["N", 0.5, 0.3333, 0.3529], ["N", 0.6667, 0.6667, 0.3529], ["N", 0.8333, 1.0, 0.3529], ["N", 0.6667, 0.1667, 0.3529], ["N", 0.8333, 0.5, 0.3529], ["N", 0.0, 0.8333, 0.3529], ["N", 1.0, 0.3333, 0.3529], ["H", 0.3333, 1.0, 0.3317], ["H", 0.1667, 0.1667, 0.3317], ["H", 0.3333, 0.5, 0.3317], ["H", 0.5, 0.8333, 0.3317], ["H", 0.6667, 0.6667, 0.3317], ["H", 0.6667, 0.1667, 0.3317], ["H", 0.8333, 0.5, 0.3317], ["H", 0.0, 0.8333, 0.3317], ["H", 1.0, 0.3333, 0.3317], ["Ga", 0.0014, 0.4968, 0.0037], ["Ga", 0.1724, 0.8258, 0.9997], ["Ga", 0.0026, 0.9947, 0.0013], ["Ga", 0.1589, 0.3233, 0.0018], ["Ga", 0.3342, 0.6731, 0.003], ["Ga", 0.3356, 0.1638, 0.0004], ["Ga", 0.4941, 0.4993, 0.0013], ["Ga", 0.6682, 0.8393, 0.9985], ["Ga", 0.5083, 0.9998, 0.0007], ["Ga", 0.6701, 0.3295, 0.0009], ["Ga", 0.8324, 0.6641, 0.0071], ["Ga", 0.839, 0.1669, 0.001], ["N", 0.1631, 0.6629, 0.0155], ["N", 0.3361, 0.9979, 0.0117], ["N", 0.1696, 0.1602, 0.015], ["N", 0.3288, 0.4987, 0.0125], ["N", 0.5047, 0.8333, 0.0151], ["N", 0.5022, 0.3348, 0.0112], ["N", 0.664, 0.666, 0.0113], ["N", 0.8377, 0.998, 0.0126], ["N", 0.6711, 0.169, 0.0155], ["N", 0.8308, 0.4975, 0.0144], ["N", 0.0027, 0.8281, 0.0134], ["N", 0.0021, 0.3309, 0.0154], ["Ga", 0.1662, 0.6666, 0.0553], ["Ga", 0.3343, 0.9997, 0.0536], ["Ga", 0.1672, 0.1659, 0.0548], ["Ga", 0.3317, 0.4998, 0.0542], ["Ga", 0.5012, 0.8343, 0.0547], ["Ga", 0.5004, 0.3329, 0.054], ["Ga", 0.6649, 0.6676, 0.0545], ["Ga", 0.8336, 0.0001, 0.0538], ["Ga", 0.6673, 0.1665, 0.0548], ["Ga", 0.8327, 0.4979, 0.0554], ["Ga", 0.0024, 0.8346, 0.0549], ["Ga", 0.9999, 0.3321, 0.0551], ["N", 0.0, 0.5, 0.0671], ["N", 0.1667, 0.8333, 0.0671], ["N", 0.0, 0.0, 0.0671], ["N", 0.1667, 0.3333, 0.0671], ["N", 0.3333, 0.6667, 0.0671], ["N", 0.3333, 0.1667, 0.0671], ["N", 0.5, 0.5, 0.0671], ["N", 0.6667, 0.8333, 0.0671], ["N", 0.5, 0.0, 0.0671], ["N", 0.6667, 0.3333, 0.0671], ["N", 0.8333, 0.6667, 0.0671], ["N", 0.8333, 0.1667, 0.0671], ["Ga", 0.0, 0.5, 0.1076], ["Ga", 0.1667, 0.8333, 0.1076], ["Ga", 0.0, 0.0, 0.1076], ["Ga", 0.1667, 0.3333, 0.1076], ["Ga", 0.3333, 0.6667, 0.1076], ["Ga", 0.3333, 0.1667, 0.1076], ["Ga", 0.5, 0.5, 0.1076], ["Ga", 0.6667, 0.8333, 0.1076], ["Ga", 0.5, 0.0, 0.1076], ["Ga", 0.6667, 0.3333, 0.1076], ["Ga", 0.8333, 0.6667, 0.1076], ["Ga", 0.8333, 0.1667, 0.1076], ["N", 0.1667, 0.6667, 0.1209], ["N", 0.3333, 1.0, 0.1209], ["N", 0.1667, 0.1667, 0.1209], ["N", 0.3333, 0.5, 0.1209], ["N", 0.5, 0.8333, 0.1209], ["N", 0.5, 0.3333, 0.1209], ["N", 0.6667, 0.6667, 0.1209], ["N", 0.8333, 1.0, 0.1209], ["N", 0.6667, 0.1667, 0.1209], ["N", 0.8333, 0.5, 0.1209], ["N", 0.0, 0.8333, 0.1209], ["N", 1.0, 0.3333, 0.1209], ["Ga", 0.1667, 0.6667, 0.1615], ["Ga", 0.3333, 1.0, 0.1615], ["Ga", 0.1667, 0.1667, 0.1615], ["Ga", 0.3333, 0.5, 0.1615], ["Ga", 0.5, 0.8333, 0.1615], ["Ga", 0.5, 0.3333, 0.1615], ["Ga", 0.6667, 0.6667, 0.1615], ["Ga", 0.8333, 1.0, 0.1615], ["Ga", 0.6667, 0.1667, 0.1615], ["Ga", 0.8333, 0.5, 0.1615], ["Ga", 0.0, 0.8333, 0.1615], ["Ga", 1.0, 0.3333, 0.1615], ["N", 0.0, 0.5, 0.1747], ["N", 0.1667, 0.8333, 0.1747], ["N", 0.0, 0.0, 0.1747], ["N", 0.1667, 0.3333, 0.1747], ["N", 0.3333, 0.6667, 0.1747], ["N", 0.3333, 0.1667, 0.1747], ["N", 0.5, 0.5, 0.1747], ["N", 0.6667, 0.8333, 0.1747], ["N", 0.5, 0.0, 0.1747], ["N", 0.6667, 0.3333, 0.1747], ["N", 0.8333, 0.6667, 0.1747], ["N", 0.8333, 0.1667, 0.1747], ["Ga", 0.0, 0.5, 0.2153], ["Ga", 0.1667, 0.8333, 0.2153], ["Ga", 0.0, 0.0, 0.2153], ["Ga", 0.1667, 0.3333, 0.2153], ["Ga", 0.3333, 0.6667, 0.2153], ["Ga", 0.3333, 0.1667, 0.2153], ["Ga", 0.5, 0.5, 0.2153], ["Ga", 0.6667, 0.8333, 0.2153], ["Ga", 0.5, 0.0, 0.2153], ["Ga", 0.6667, 0.3333, 0.2153], ["Ga", 0.8333, 0.6667, 0.2153], ["Ga", 0.8333, 0.1667, 0.2153], ["N", 0.1667, 0.6667, 0.2285], ["N", 0.3333, 1.0, 0.2285], ["N", 0.1667, 0.1667, 0.2285], ["N", 0.3333, 0.5, 0.2285], ["N", 0.5, 0.8333, 0.2285], ["N", 0.5, 0.3333, 0.2285], ["N", 0.6667, 0.6667, 0.2285], ["N", 0.8333, 1.0, 0.2285], ["N", 0.6667, 0.1667, 0.2285], ["N", 0.8333, 0.5, 0.2285], ["N", 0.0, 0.8333, 0.2285], ["N", 1.0, 0.3333, 0.2285], ["H", 0.3333, 1.0, 0.2497], ["H", 0.1667, 0.1667, 0.2497], ["H", 0.3333, 0.5, 0.2497], ["H", 0.5, 0.8333, 0.2497], ["H", 0.6667, 0.6667, 0.2497], ["H", 0.6667, 0.1667, 0.2497], ["H", 0.8333, 0.5, 0.2497], ["H", 0.0, 0.8333, 0.2497], ["H", 1.0, 0.3333, 0.2497], ["B", 0.6304, 0.9796, 0.7277], ["O", 0.4997, 0.8759, 0.9256], ["N", 0.7689, 0.9889, 0.7374], ["B", 0.7684, 0.394, 0.7099], ["B", 0.2648, 0.5901, 0.7851], ["B", 0.3401, 0.0994, 0.8393], ["N", 0.6116, 0.0172, 0.8553], ["B", 0.617, 0.322, 0.9392], ["O", 0.7651, 0.3125, 0.6894], ["O", 0.945, 0.0156, 0.6166], ["N", 0.1537, 0.5609, 0.7063], ["B", 0.8459, 0.3344, 0.7965], ["O", 0.7091, 0.235, 0.7925], ["B", 0.1237, 0.4512, 0.6336], ["O", 0.1695, 0.3663, 0.6184], ["N", 0.9255, 0.987, 0.7746], ["O", 0.7191, 0.3631, 0.736], ["N", 0.6622, 0.827, 0.7781], ["B", 0.6139, 0.6493, 0.6835], ["B", 0.1028, 0.895, 0.9549], ["O", 0.8315, 0.5365, 0.702], ["N", 0.692, 0.6593, 0.7054], ["O", 0.6228, 0.4443, 0.9323], ["B", 0.5826, 0.3089, 0.7431], ["B", 0.1881, 0.1185, 0.8046], ["N", 0.7197, 0.1189, 0.6602], ["N", 0.153, 0.8097, 0.9566], ["B", 0.0791, 0.9428, 0.8423], ["N", 0.1591, 0.2638, 0.9644], ["O", 0.02, 0.0003, 0.6928], ["B", 0.0424, 0.1209, 0.7667], ["B", 0.6226, 0.2926, 0.7946], ["N", 0.9715, 0.7912, 0.8475], ["B", 0.6792, 0.3828, 0.6428], ["O", 0.3779, 0.914, 0.8748], ["N", 0.1695, 0.1954, 0.7816], ["N", 0.2643, 0.6852, 0.924], ["O", 0.6232, 0.8356, 0.8279], ["B", 0.6774, 0.9758, 0.8367], ["N", 0.8886, 0.5876, 0.8789], ["O", 0.392, 0.4033, 0.7665], ["O", 0.3533, 0.0301, 0.7342], ["B", 0.5903, 0.2837, 0.8477], ["B", 0.7354, 0.9957, 0.6575], ["N", 0.6412, 0.8419, 0.96], ["O", 0.1448, 0.4568, 0.661], ["N", 0.5566, 0.3191, 0.7721], ["O", 0.7138, 0.6814, 0.9442], ["B", 0.7045, 0.1633, 0.6875], ["B", 0.0356, 0.6124, 0.6367], ["B", 0.789, 0.6372, 0.717], ["B", 0.4827, 0.6197, 0.6365], ["O", 0.4954, 0.9511, 0.6177], ["N", 0.0734, 0.9891, 0.813], ["B", 0.8653, 0.3492, 0.9607], ["B", 0.1563, 0.1333, 0.9586], ["O", 0.3128, 0.1766, 0.8194], ["N", 0.6951, 0.9156, 0.6315], ["B", 0.1337, 0.6356, 0.7264], ["O", 0.2969, 0.1578, 0.9071], ["O", 0.4162, 0.4576, 0.9589], ["B", 0.3766, 0.1777, 0.9301], ["O", 0.2555, 0.1321, 0.7051], ["O", 0.8566, 0.6843, 0.7419], ["N", 0.1269, 0.5681, 0.7951], ["B", 0.2477, 0.8859, 0.8673], ["B", 0.3645, 0.144, 0.7206], ["N", 0.2253, 0.972, 0.8489], ["B", 0.4166, 0.7351, 0.9227], ["N", 0.6129, 0.3468, 0.8211], ["N", 0.3784, 0.7038, 0.772], ["N", 0.8344, 0.1621, 0.6157], ["N", 0.5371, 0.6454, 0.663], ["B", 0.4437, 0.3474, 0.6329], ["B", 0.2419, 0.7472, 0.949], ["O", 0.8791, 0.4722, 0.7946], ["B", 0.923, 0.5691, 0.9066], ["O", 0.0162, 0.7191, 0.6261], ["O", 0.8643, 0.6027, 0.9287], ["B", 0.0922, 0.4233, 0.7991], ["B", 0.2649, 0.35, 0.7792], ["B", 0.7515, 0.197, 0.6332], ["N", 0.8417, 0.2085, 0.9624], ["B", 0.2899, 0.3565, 0.6216], ["O", 0.0215, 0.1826, 0.7412], ["B", 0.3017, 0.3202, 0.957], ["N", 0.7359, 0.5835, 0.8403], ["N", 0.1706, 0.2632, 0.8813], ["B", 0.5296, 0.7935, 0.7662], ["B", 0.0008, 0.7178, 0.8674], ["O", 0.0214, 0.5365, 0.9131], ["N", 0.2479, 0.7774, 0.7363], ["O", 0.5401, 0.3395, 0.6479], ["O", 0.927, 0.8267, 0.6586], ["B", 0.8404, 0.7293, 0.8338], ["O", 0.0342, 0.2244, 0.8412], ["O", 0.133, 0.7666, 0.8784], ["B", 0.5749, 0.9174, 0.9498], ["B", 0.8782, 0.5437, 0.6731], ["N", 0.9552, 0.3048, 0.8039], ["N", 0.071, 0.5286, 0.6196], ["O", 0.3252, 0.7578, 0.9706], ["B", 0.9416, 0.9241, 0.8], ["B", 0.9567, 0.6616, 0.7532], ["N", 0.7061, 0.3084, 0.9596], ["N", 0.5751, 0.0324, 0.9642], ["B", 0.9155, 0.9264, 0.6737], ["B", 0.1365, 0.0039, 0.7023], ["B", 0.6941, 0.1626, 0.9599], ["B", 0.8959, 0.0981, 0.7333], ["O", 0.7715, 0.5098, 0.6549], ["B", 0.0115, 0.588, 0.7902], ["N", 0.4765, 0.1433, 0.8517], ["B", 0.5075, 0.4156, 0.7788], ["O", 0.1844, 0.5002, 0.8886], ["N", 0.4879, 0.6541, 0.9265], ["O", 0.4828, 0.2697, 0.7232], ["N", 0.8198, 0.8082, 0.8125], ["O", 0.1332, 0.8863, 0.7125], ["N", 0.4362, 0.475, 0.6239], ["N", 0.3191, 0.3989, 0.9133], ["N", 0.7148, 0.303, 0.6248], ["O", 0.5783, 0.5193, 0.7984], ["N", 0.3113, 0.2383, 0.6216], ["N", 0.5177, 0.8705, 0.7433], ["B", 0.7842, 0.926, 0.7632], ["B", 0.2191, 0.4019, 0.892], ["B", 0.7344, 0.5785, 0.9337], ["B", 0.0764, 0.1628, 0.8606], ["O", 0.6704, 0.3729, 0.8691], ["B", 0.108, 0.5335, 0.6798], ["O", 0.8052, 0.0698, 0.8239], ["B", 0.2655, 0.2583, 0.9003], ["O", 0.0478, 0.0313, 0.8622], ["B", 0.9117, 0.7559, 0.6342], ["B", 0.6434, 0.4891, 0.8194], ["B", 0.8304, 0.0309, 0.6198], ["B", 0.9265, 0.1909, 0.8232], ["B", 0.1574, 0.579, 0.9073], ["O", 0.5074, 0.2019, 0.9288], ["B", 0.7631, 0.5128, 0.8627], ["B", 0.6931, 0.8124, 0.807], ["O", 0.9741, 0.4741, 0.9662], ["O", 0.004, 0.702, 0.78], ["N", 0.3148, 0.1897, 0.9566], ["B", 0.494, 0.0241, 0.8613], ["N", 0.0586, 0.9875, 0.9613], ["O", 0.0053, 0.5855, 0.7399], ["N", 0.0151, 0.5826, 0.6662], ["O", 0.817, 0.968, 0.6753], ["B", 0.2472, 0.898, 0.7271], ["B", 0.3693, 0.7872, 0.7484], ["N", 0.6437, 0.0805, 0.7101], ["B", 0.4133, 0.5073, 0.9308], ["O", 0.8051, 0.7134, 0.6167], ["B", 0.6188, 0.7285, 0.9428], ["B", 0.5475, 0.8646, 0.6232], ["N", 0.2276, 0.4426, 0.7915], ["N", 0.4609, 0.7134, 0.6185]]}, "structure_after_r2scan": {"lattice_angstrom": [[9.567, 5.524, 0.0], [-9.567, 5.524, 0.0], [0.0, 0.0, 48.257]], "sites_fractional": [["Ga", 0.0095, 0.5045, 0.582], ["Ga", 0.1627, 0.8312, 0.5785], ["Ga", 0.9945, 0.0032, 0.5802], ["Ga", 0.1588, 0.334, 0.5766], ["Ga", 0.3466, 0.6725, 0.5836], ["Ga", 0.3297, 0.1735, 0.584], ["Ga", 0.4951, 0.4997, 0.5823], ["Ga", 0.6688, 0.8343, 0.5827], ["Ga", 0.4992, 0.9981, 0.5806], ["Ga", 0.675, 0.3262, 0.5856], ["Ga", 0.8301, 0.6665, 0.5813], ["Ga", 0.8324, 0.1712, 0.5767], ["N", 0.1773, 0.6739, 0.5684], ["N", 0.3299, 0.0048, 0.5705], ["N", 0.1644, 0.1677, 0.5675], ["N", 0.3313, 0.5004, 0.5674], ["N", 0.5049, 0.8363, 0.5664], ["N", 0.5064, 0.3352, 0.5708], ["N", 0.6612, 0.6647, 0.5687], ["N", 0.8291, 0.9983, 0.5656], ["N", 0.661, 0.1654, 0.5667], ["N", 0.8372, 0.501, 0.5702], ["N", 0.9994, 0.8362, 0.5682], ["N", 0.9991, 0.3394, 0.5653], ["Ga", 0.1691, 0.6671, 0.5278], ["Ga", 0.3337, 0.0017, 0.5282], ["Ga", 0.1667, 0.1661, 0.5273], ["Ga", 0.3345, 0.5018, 0.5274], ["Ga", 0.5012, 0.8335, 0.5274], ["Ga", 0.5022, 0.334, 0.5293], ["Ga", 0.6651, 0.667, 0.5281], ["Ga", 0.8316, 0.9985, 0.5266], ["Ga", 0.665, 0.1668, 0.5271], ["Ga", 0.8332, 0.4991, 0.5289], ["Ga", 0.9993, 0.8337, 0.5274], ["Ga", 0.9999, 0.3345, 0.526], ["N", 0.0, 0.5, 0.5143], ["N", 0.1667, 0.8333, 0.5143], ["N", 0.0, 0.0, 0.5143], ["N", 0.1667, 0.3333, 0.5143], ["N", 0.3333, 0.6667, 0.5143], ["N", 0.3333, 0.1667, 0.5143], ["N", 0.5, 0.5, 0.5143], ["N", 0.6667, 0.8333, 0.5143], ["N", 0.5, 0.0, 0.5143], ["N", 0.6667, 0.3333, 0.5143], ["N", 0.8333, 0.6667, 0.5143], ["N", 0.8333, 0.1667, 0.5143], ["Ga", 0.0, 0.5, 0.4738], ["Ga", 0.1667, 0.8333, 0.4738], ["Ga", 0.0, 0.0, 0.4738], ["Ga", 0.1667, 0.3333, 0.4738], ["Ga", 0.3333, 0.6667, 0.4738], ["Ga", 0.3333, 0.1667, 0.4738], ["Ga", 0.5, 0.5, 0.4738], ["Ga", 0.6667, 0.8333, 0.4738], ["Ga", 0.5, 0.0, 0.4738], ["Ga", 0.6667, 0.3333, 0.4738], ["Ga", 0.8333, 0.6667, 0.4738], ["Ga", 0.8333, 0.1667, 0.4738], ["N", 0.1667, 0.6667, 0.4605], ["N", 0.3333, 1.0, 0.4605], ["N", 0.1667, 0.1667, 0.4605], ["N", 0.3333, 0.5, 0.4605], ["N", 0.5, 0.8333, 0.4605], ["N", 0.5, 0.3333, 0.4605], ["N", 0.6667, 0.6667, 0.4605], ["N", 0.8333, 1.0, 0.4605], ["N", 0.6667, 0.1667, 0.4605], ["N", 0.8333, 0.5, 0.4605], ["N", 0.0, 0.8333, 0.4605], ["N", 1.0, 0.3333, 0.4605], ["Ga", 0.1667, 0.6667, 0.42], ["Ga", 0.3333, 1.0, 0.42], ["Ga", 0.1667, 0.1667, 0.42], ["Ga", 0.3333, 0.5, 0.42], ["Ga", 0.5, 0.8333, 0.42], ["Ga", 0.5, 0.3333, 0.42], ["Ga", 0.6667, 0.6667, 0.42], ["Ga", 0.8333, 1.0, 0.42], ["Ga", 0.6667, 0.1667, 0.42], ["Ga", 0.8333, 0.5, 0.42], ["Ga", 0.0, 0.8333, 0.42], ["Ga", 1.0, 0.3333, 0.42], ["N", 0.0, 0.5, 0.4067], ["N", 0.1667, 0.8333, 0.4067], ["N", 0.0, 0.0, 0.4067], ["N", 0.1667, 0.3333, 0.4067], ["N", 0.3333, 0.6667, 0.4067], ["N", 0.3333, 0.1667, 0.4067], ["N", 0.5, 0.5, 0.4067], ["N", 0.6667, 0.8333, 0.4067], ["N", 0.5, 0.0, 0.4067], ["N", 0.6667, 0.3333, 0.4067], ["N", 0.8333, 0.6667, 0.4067], ["N", 0.8333, 0.1667, 0.4067], ["Ga", 0.0, 0.5, 0.3661], ["Ga", 0.1667, 0.8333, 0.3661], ["Ga", 0.0, 0.0, 0.3661], ["Ga", 0.1667, 0.3333, 0.3661], ["Ga", 0.3333, 0.6667, 0.3661], ["Ga", 0.3333, 0.1667, 0.3661], ["Ga", 0.5, 0.5, 0.3661], ["Ga", 0.6667, 0.8333, 0.3661], ["Ga", 0.5, 0.0, 0.3661], ["Ga", 0.6667, 0.3333, 0.3661], ["Ga", 0.8333, 0.6667, 0.3661], ["Ga", 0.8333, 0.1667, 0.3661], ["N", 0.1667, 0.6667, 0.3529], ["N", 0.3333, 1.0, 0.3529], ["N", 0.1667, 0.1667, 0.3529], ["N", 0.3333, 0.5, 0.3529], ["N", 0.5, 0.8333, 0.3529], ["N", 0.5, 0.3333, 0.3529], ["N", 0.6667, 0.6667, 0.3529], ["N", 0.8333, 1.0, 0.3529], ["N", 0.6667, 0.1667, 0.3529], ["N", 0.8333, 0.5, 0.3529], ["N", 0.0, 0.8333, 0.3529], ["N", 1.0, 0.3333, 0.3529], ["H", 0.3333, 1.0, 0.3317], ["H", 0.1667, 0.1667, 0.3317], ["H", 0.3333, 0.5, 0.3317], ["H", 0.5, 0.8333, 0.3317], ["H", 0.6667, 0.6667, 0.3317], ["H", 0.6667, 0.1667, 0.3317], ["H", 0.8333, 0.5, 0.3317], ["H", 0.0, 0.8333, 0.3317], ["H", 1.0, 0.3333, 0.3317], ["Ga", 0.0002, 0.4964, 0.0032], ["Ga", 0.1695, 0.826, 0.9997], ["Ga", 0.0013, 0.9911, 0.001], ["Ga", 0.1582, 0.3224, 0.0003], ["Ga", 0.3334, 0.6727, 0.0025], ["Ga", 0.3341, 0.1659, 0.9987], ["Ga", 0.4931, 0.4991, 0.9999], ["Ga", 0.666, 0.8353, 0.9978], ["Ga", 0.5064, 0.9993, 0.9998], ["Ga", 0.6715, 0.3312, 0.0006], ["Ga", 0.8319, 0.6611, 0.999], ["Ga", 0.8393, 0.1654, 0.0004], ["N", 0.1625, 0.6627, 0.0153], ["N", 0.3354, 0.9995, 0.0113], ["N", 0.1684, 0.1602, 0.0146], ["N", 0.3269, 0.4978, 0.0124], ["N", 0.5039, 0.8341, 0.0148], ["N", 0.5012, 0.3339, 0.011], ["N", 0.6621, 0.6648, 0.0115], ["N", 0.8363, 0.9964, 0.0123], ["N", 0.6704, 0.1675, 0.015], ["N", 0.8317, 0.4971, 0.0143], ["N", 0.0015, 0.8263, 0.0135], ["N", 0.0016, 0.3298, 0.0151], ["Ga", 0.1659, 0.6666, 0.0549], ["Ga", 0.3339, 0.0002, 0.053], ["Ga", 0.167, 0.1657, 0.0542], ["Ga", 0.3319, 0.4996, 0.0536], ["Ga", 0.5016, 0.8344, 0.0542], ["Ga", 0.5003, 0.3331, 0.0533], ["Ga", 0.6662, 0.6672, 0.053], ["Ga", 0.8334, 0.9995, 0.0534], ["Ga", 0.6673, 0.1669, 0.0543], ["Ga", 0.8327, 0.4999, 0.0543], ["Ga", 0.0002, 0.8322, 0.0539], ["Ga", 0.0001, 0.3323, 0.0546], ["N", 0.0, 0.5, 0.0671], ["N", 0.1667, 0.8333, 0.0671], ["N", 0.0, 0.0, 0.0671], ["N", 0.1667, 0.3333, 0.0671], ["N", 0.3333, 0.6667, 0.0671], ["N", 0.3333, 0.1667, 0.0671], ["N", 0.5, 0.5, 0.0671], ["N", 0.6667, 0.8333, 0.0671], ["N", 0.5, 0.0, 0.0671], ["N", 0.6667, 0.3333, 0.0671], ["N", 0.8333, 0.6667, 0.0671], ["N", 0.8333, 0.1667, 0.0671], ["Ga", 0.0, 0.5, 0.1076], ["Ga", 0.1667, 0.8333, 0.1076], ["Ga", 0.0, 0.0, 0.1076], ["Ga", 0.1667, 0.3333, 0.1076], ["Ga", 0.3333, 0.6667, 0.1076], ["Ga", 0.3333, 0.1667, 0.1076], ["Ga", 0.5, 0.5, 0.1076], ["Ga", 0.6667, 0.8333, 0.1076], ["Ga", 0.5, 0.0, 0.1076], ["Ga", 0.6667, 0.3333, 0.1076], ["Ga", 0.8333, 0.6667, 0.1076], ["Ga", 0.8333, 0.1667, 0.1076], ["N", 0.1667, 0.6667, 0.1209], ["N", 0.3333, 1.0, 0.1209], ["N", 0.1667, 0.1667, 0.1209], ["N", 0.3333, 0.5, 0.1209], ["N", 0.5, 0.8333, 0.1209], ["N", 0.5, 0.3333, 0.1209], ["N", 0.6667, 0.6667, 0.1209], ["N", 0.8333, 1.0, 0.1209], ["N", 0.6667, 0.1667, 0.1209], ["N", 0.8333, 0.5, 0.1209], ["N", 0.0, 0.8333, 0.1209], ["N", 1.0, 0.3333, 0.1209], ["Ga", 0.1667, 0.6667, 0.1615], ["Ga", 0.3333, 1.0, 0.1615], ["Ga", 0.1667, 0.1667, 0.1615], ["Ga", 0.3333, 0.5, 0.1615], ["Ga", 0.5, 0.8333, 0.1615], ["Ga", 0.5, 0.3333, 0.1615], ["Ga", 0.6667, 0.6667, 0.1615], ["Ga", 0.8333, 1.0, 0.1615], ["Ga", 0.6667, 0.1667, 0.1615], ["Ga", 0.8333, 0.5, 0.1615], ["Ga", 0.0, 0.8333, 0.1615], ["Ga", 1.0, 0.3333, 0.1615], ["N", 0.0, 0.5, 0.1747], ["N", 0.1667, 0.8333, 0.1747], ["N", 0.0, 0.0, 0.1747], ["N", 0.1667, 0.3333, 0.1747], ["N", 0.3333, 0.6667, 0.1747], ["N", 0.3333, 0.1667, 0.1747], ["N", 0.5, 0.5, 0.1747], ["N", 0.6667, 0.8333, 0.1747], ["N", 0.5, 0.0, 0.1747], ["N", 0.6667, 0.3333, 0.1747], ["N", 0.8333, 0.6667, 0.1747], ["N", 0.8333, 0.1667, 0.1747], ["Ga", 0.0, 0.5, 0.2153], ["Ga", 0.1667, 0.8333, 0.2153], ["Ga", 0.0, 0.0, 0.2153], ["Ga", 0.1667, 0.3333, 0.2153], ["Ga", 0.3333, 0.6667, 0.2153], ["Ga", 0.3333, 0.1667, 0.2153], ["Ga", 0.5, 0.5, 0.2153], ["Ga", 0.6667, 0.8333, 0.2153], ["Ga", 0.5, 0.0, 0.2153], ["Ga", 0.6667, 0.3333, 0.2153], ["Ga", 0.8333, 0.6667, 0.2153], ["Ga", 0.8333, 0.1667, 0.2153], ["N", 0.1667, 0.6667, 0.2285], ["N", 0.3333, 1.0, 0.2285], ["N", 0.1667, 0.1667, 0.2285], ["N", 0.3333, 0.5, 0.2285], ["N", 0.5, 0.8333, 0.2285], ["N", 0.5, 0.3333, 0.2285], ["N", 0.6667, 0.6667, 0.2285], ["N", 0.8333, 1.0, 0.2285], ["N", 0.6667, 0.1667, 0.2285], ["N", 0.8333, 0.5, 0.2285], ["N", 0.0, 0.8333, 0.2285], ["N", 1.0, 0.3333, 0.2285], ["H", 0.3333, 1.0, 0.2497], ["H", 0.1667, 0.1667, 0.2497], ["H", 0.3333, 0.5, 0.2497], ["H", 0.5, 0.8333, 0.2497], ["H", 0.6667, 0.6667, 0.2497], ["H", 0.6667, 0.1667, 0.2497], ["H", 0.8333, 0.5, 0.2497], ["H", 0.0, 0.8333, 0.2497], ["H", 1.0, 0.3333, 0.2497], ["B", 0.6177, 0.9717, 0.728], ["O", 0.4932, 0.8724, 0.925], ["N", 0.7586, 0.0012, 0.7398], ["B", 0.7397, 0.3628, 0.7068], ["B", 0.2565, 0.5878, 0.7868], ["B", 0.3335, 0.0967, 0.8396], ["N", 0.617, 0.0316, 0.8598], ["B", 0.6169, 0.3248, 0.94], ["O", 0.7247, 0.2809, 0.685], ["O", 0.9487, 0.0203, 0.6158], ["N", 0.1465, 0.5412, 0.7062], ["B", 0.8392, 0.3342, 0.7986], ["O", 0.7023, 0.2355, 0.7941], ["B", 0.1211, 0.4407, 0.6331], ["O", 0.1671, 0.3565, 0.6174], ["N", 0.9145, 0.993, 0.7768], ["O", 0.6961, 0.3319, 0.7332], ["N", 0.6521, 0.8356, 0.7805], ["B", 0.6107, 0.642, 0.6813], ["B", 0.0984, 0.8944, 0.9552], ["O", 0.8173, 0.5083, 0.7001], ["N", 0.6965, 0.6502, 0.7011], ["O", 0.6204, 0.4472, 0.9339], ["B", 0.5677, 0.2988, 0.7437], ["B", 0.1806, 0.1171, 0.8056], ["N", 0.7047, 0.0921, 0.6569], ["N", 0.153, 0.8122, 0.9566], ["B", 0.0731, 0.94, 0.8426], ["N", 0.1519, 0.2627, 0.9631], ["O", 0.9973, 0.9813, 0.6942], ["B", 0.0339, 0.1245, 0.7689], ["B", 0.6199, 0.2984, 0.7956], ["N", 0.9641, 0.7892, 0.8477], ["B", 0.675, 0.3722, 0.6434], ["O", 0.3722, 0.9084, 0.8736], ["N", 0.1629, 0.1955, 0.7829], ["N", 0.2584, 0.6825, 0.9242], ["O", 0.6135, 0.8454, 0.8302], ["B", 0.6747, 0.9829, 0.84], ["N", 0.8799, 0.5874, 0.8795], ["O", 0.3844, 0.4009, 0.7676], ["O", 0.3373, 0.0152, 0.7345], ["B", 0.5827, 0.2861, 0.8486], ["B", 0.7257, 0.9723, 0.6536], ["N", 0.6335, 0.8377, 0.9594], ["O", 0.1432, 0.4451, 0.6602], ["N", 0.5595, 0.3287, 0.7724], ["O", 0.716, 0.6901, 0.9404], ["B", 0.6774, 0.1318, 0.6841], ["B", 0.0379, 0.6038, 0.6365], ["B", 0.7829, 0.619, 0.7148], ["B", 0.4735, 0.616, 0.6363], ["O", 0.4797, 0.945, 0.617], ["N", 0.0655, 0.9871, 0.8137], ["B", 0.8685, 0.3471, 0.9602], ["B", 0.1546, 0.1361, 0.9587], ["O", 0.3067, 0.1757, 0.8202], ["N", 0.6893, 0.9077, 0.6234], ["B", 0.1261, 0.6196, 0.7258], ["O", 0.2996, 0.1488, 0.9067], ["O", 0.416, 0.4633, 0.9602], ["B", 0.376, 0.1737, 0.9306], ["O", 0.2308, 0.1183, 0.7079], ["O", 0.846, 0.664, 0.7397], ["N", 0.1195, 0.5676, 0.7963], ["B", 0.2405, 0.8818, 0.8671], ["B", 0.3425, 0.131, 0.723], ["N", 0.2192, 0.968, 0.8486], ["B", 0.4099, 0.7313, 0.9223], ["N", 0.6078, 0.3502, 0.8221], ["N", 0.3688, 0.7, 0.7728], ["N", 0.8396, 0.1686, 0.6148], ["N", 0.5334, 0.6515, 0.6619], ["B", 0.4443, 0.3457, 0.6332], ["B", 0.2397, 0.7477, 0.9491], ["O", 0.8721, 0.4714, 0.7951], ["B", 0.9175, 0.5667, 0.9067], ["O", 0.0234, 0.7131, 0.6247], ["O", 0.8617, 0.5975, 0.9295], ["B", 0.0862, 0.4237, 0.8011], ["B", 0.259, 0.3495, 0.781], ["B", 0.742, 0.1851, 0.6319], ["N", 0.8397, 0.2051, 0.9619], ["B", 0.2889, 0.3507, 0.6213], ["O", 0.0142, 0.1885, 0.7438], ["B", 0.2928, 0.3274, 0.9514], ["N", 0.7237, 0.5868, 0.8421], ["N", 0.1764, 0.2608, 0.8826], ["B", 0.5193, 0.7958, 0.7682], ["B", 0.9931, 0.7165, 0.8678], ["O", 0.0133, 0.5283, 0.9119], ["N", 0.2393, 0.7627, 0.7343], ["O", 0.5405, 0.3438, 0.649], ["O", 0.9414, 0.823, 0.6578], ["B", 0.8296, 0.732, 0.8354], ["O", 0.0344, 0.2277, 0.8433], ["O", 0.1263, 0.7644, 0.8787], ["B", 0.5683, 0.9143, 0.9493], ["B", 0.8762, 0.5305, 0.6724], ["N", 0.9489, 0.3058, 0.8063], ["N", 0.0714, 0.52, 0.6188], ["O", 0.3252, 0.7567, 0.9702], ["B", 0.9314, 0.9272, 0.8017], ["B", 0.9486, 0.6463, 0.7517], ["N", 0.7079, 0.309, 0.9595], ["N", 0.5732, 0.0327, 0.9632], ["B", 0.9074, 0.9071, 0.6734], ["B", 0.116, 0.9882, 0.7045], ["B", 0.6937, 0.1622, 0.9597], ["B", 0.8875, 0.1073, 0.7364], ["O", 0.7794, 0.5018, 0.6521], ["B", 0.0043, 0.5864, 0.7907], ["N", 0.471, 0.1421, 0.8519], ["B", 0.5018, 0.4176, 0.7798], ["O", 0.1813, 0.487, 0.8923], ["N", 0.484, 0.6516, 0.9249], ["O", 0.4588, 0.2579, 0.7257], ["N", 0.8084, 0.8135, 0.8147], ["O", 0.1185, 0.8703, 0.7123], ["N", 0.4331, 0.4727, 0.6234], ["N", 0.311, 0.3804, 0.9193], ["N", 0.6981, 0.2862, 0.6241], ["O", 0.5705, 0.5213, 0.7996], ["N", 0.3157, 0.2362, 0.6207], ["N", 0.507, 0.8665, 0.7441], ["B", 0.774, 0.9368, 0.7658], ["B", 0.2097, 0.3864, 0.8965], ["B", 0.7343, 0.5807, 0.9341], ["B", 0.0762, 0.1618, 0.8617], ["O", 0.6557, 0.3756, 0.8706], ["B", 0.1056, 0.5204, 0.6796], ["O", 0.8016, 0.075, 0.8275], ["B", 0.2673, 0.2474, 0.9006], ["O", 0.0451, 0.0304, 0.8632], ["B", 0.9199, 0.7504, 0.6339], ["B", 0.6335, 0.4917, 0.821], ["B", 0.8371, 0.039, 0.6179], ["B", 0.9241, 0.1956, 0.826], ["B", 0.1502, 0.5714, 0.9088], ["O", 0.5093, 0.2055, 0.9294], ["B", 0.751, 0.5158, 0.8643], ["B", 0.6838, 0.8202, 0.8093], ["O", 0.9792, 0.4704, 0.9656], ["O", 0.9983, 0.6955, 0.7777], ["N", 0.3114, 0.1913, 0.9558], ["B", 0.4884, 0.0265, 0.8627], ["N", 0.057, 0.989, 0.9615], ["O", 0.9967, 0.5698, 0.7384], ["N", 0.0148, 0.5724, 0.6657], ["O", 0.8003, 0.9357, 0.6702], ["B", 0.2336, 0.8829, 0.7269], ["B", 0.3592, 0.7778, 0.7484], ["N", 0.6173, 0.0473, 0.7059], ["B", 0.4184, 0.5094, 0.9322], ["O", 0.8126, 0.7123, 0.6166], ["B", 0.6162, 0.7296, 0.9411], ["B", 0.532, 0.8589, 0.6216], ["N", 0.2215, 0.442, 0.7934], ["N", 0.4463, 0.7069, 0.6183]]}, "definitions": "The barrier for holes is the channel's valence edge less the insulator's, and that for electrons is the insulator's conduction edge less the channel's. By our own rule, the glass's valence edge passes over one filled level for every 20 anions, which in oxides usually puts it 0.2 to 0.7 eV under the highest, and with nitrogen can put it further. Its conduction edge passes over up to as many empty levels that are spread over fewer than ten atoms.", "notes_on_the_results": {"why_null": "Most of this design's stacks have no gap, so charge can cross their interfaces and pin the line-up. The mean barriers are left null, as are those of each stack with no gap."}, "run_times": ["r²SCAN and HSE06 on the channel's crystal (4 atoms): 11 s on 16 vCPUs (Intel Xeon).", "melt, quench and vibrations of the glass with PET-MAD, 6 runs (143 atoms): 3,389 to 4,560 s each on 4 vCPUs (AMD EPYC).", "r²SCAN relaxation of the glass in the DFT code, 6 runs (143 atoms): 222 to 706 s each on 16 vCPUs (AMD EPYC).", "levels of the glass in the DFT code, once with HSE06 and twice with dielectric-dependent PBE0, 6 runs (143 atoms): 237 to 457 s each on 16 vCPUs (AMD EPYC, Intel Xeon).", "melt and quench of the insulator on the channel with PET-MAD, 10 runs (327 atoms): 927 to 4,980 s each on 16 vCPUs (AMD EPYC, Intel Xeon).", "r²SCAN relaxation of the stack in the DFT code, 10 runs (417 atoms): 541 to 2,283 s each on 16 vCPUs (AMD EPYC, Intel Xeon)."]}